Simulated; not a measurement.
{"formula": "C17H11Cl2N3O", "space_group": "P-1", "property": "orbital make-up of the electronic states", "method": {"name": "r²SCAN+rVV10, with Löwdin's projections of the states", "program": "our DFT code", "known_error": "In our tests on 61 crystals, our DFT code and VASP agreed within 0.05 eV on a centre and 1 point on a share nine times in ten, but another choice of orbitals often changes a share by 10 to 60% of itself, and typically moves a centre by 0.1 eV, or by 0.3 for an early metal's d and 0.7 for a metal's p."}, "notes": ["Our DFT code projects the states on free atoms' orbitals, made orthogonal by Löwdin's method, and our own script averages over energy, so counts and shares are approximate.", "A shell's centre is the mean energy of the middle 80% of its filled states, over all its element's atoms, and its marks are the means around their 10% and 90% points. Its count includes its share of the bonds, so a formally empty shell has one too.", "Energies are from the valence-band top, and states are counted down to −12 eV. A shell may have gaps between its marks, so its centre is a mean and needn't be a level. Weight in a distant band can pull a mark far out, and the centre too.", "The shares of the highest filled and the lowest empty state are means over any states that are degenerate with them. Those within 0.3 eV can differ, since a flatter band nearby can outweigh that state.", "The rest of the states lies in shells that aren't named, such as most elements' outer s, or in no orbital, as between the atoms.", "The remaining notes are on the crystal's structure and ground state.", "In a crystal of molecules, the gap in r²SCAN+rVV10 was typically 35 to 45% narrower than by G₀W₀ in our tests."], "caution": "Some of these results are doubtful; see the notes after them.", "values": {"filled_shells": {"C 2p": {"electrons_per_atom": 2.7, "centre_eV": -4.84, "lower_mark_eV": -9.7, "upper_mark_eV": -0.9}, "H 1s": {"electrons_per_atom": 0.7, "centre_eV": -5.92, "lower_mark_eV": -10.1, "upper_mark_eV": -3.2}, "O 2p": {"electrons_per_atom": 4.6, "centre_eV": -3.08, "lower_mark_eV": -6.4, "upper_mark_eV": -0.4}, "N 2p": {"electrons_per_atom": 3.4, "centre_eV": -4.31, "lower_mark_eV": -10.3, "upper_mark_eV": -1.1}, "Cl 3p": {"electrons_per_atom": 5.1, "centre_eV": -3.08, "lower_mark_eV": -6.4, "upper_mark_eV": -1.3}}, "shares_within_0.3_eV_of_the_valence_band_top_percent": {"C 2p": 74, "Cl 3p": 11, "N 2p": 7, "O 2p": 6, "the rest": 1}, "shares_within_0.3_eV_of_the_conduction_band_bottom_percent": {"C 2p": 78, "O 2p": 15, "Cl 3p": 2, "N 2p": 1, "the rest": 4}, "shares_of_the_highest_filled_state_percent": {"C 2p": 79, "Cl 3p": 10, "N 2p": 7, "O 2p": 2, "the rest": 1}, "shares_of_the_lowest_empty_state_percent": {"C 2p": 77, "O 2p": 15, "Cl 3p": 3, "N 2p": 1, "the rest": 4}}, "structure": {"cell": {"a": 5.466, "b": 11.432, "c": 12.229, "alpha": 77.45, "beta": 91.52, "gamma": 88.16}, "sites": [["C", "2i", 0.0375, 0.1788, 0.2836], ["C", "2i", 0.1088, 0.4798, 0.1736], ["C", "2i", 0.1324, 0.6944, 0.5309], ["C", "2i", 0.1227, 0.8732, 0.6236], ["C", "2i", 0.2028, 0.1068, 0.2471], ["C", "2i", 0.1909, 0.6321, 0.8111], ["C", "2i", 0.241, 0.6333, 0.4572], ["C", "2i", 0.2377, 0.7967, 0.5539], ["C", "2i", 0.282, 0.924, 0.9401], ["C", "2i", 0.3052, 0.2265, 0.057], ["C", "2i", 0.3397, 0.831, 0.0318], ["C", "2i", 0.3574, 0.1331, 0.1512], ["C", "2i", 0.4334, 0.2251, 0.5698], ["C", "2i", 0.459, 0.6732, 0.409], ["C", "2i", 0.4352, 0.9423, 0.8501], ["C", "2i", 0.455, 0.8358, 0.5026], ["C", "2i", 0.4545, 0.2444, 0.9658], ["H", "2i", 0.0377, 0.3368, 0.4316], ["H", "2i", 0.1593, 0.5549, 0.4375], ["H", "2i", 0.1226, 0.9828, 0.9391], ["H", "2i", 0.1443, 0.2851, 0.0523], ["H", "2i", 0.2168, 0.5585, 0.1534], ["H", "2i", 0.2194, 0.0158, 0.2976], ["H", "2i", 0.2645, 0.1943, 0.6084], ["H", "2i", 0.3709, 0.6687, 0.8113], ["H", "2i", 0.3923, 0.0153, 0.7786], ["H", "2i", 0.4085, 0.3161, 0.894], ["H", "2i", 0.4602, 0.0861, 0.4797], ["O", "2i", 0.1612, 0.9807, 0.6057], ["N", "2i", 0.0114, 0.303, 0.2356], ["N", "2i", 0.1351, 0.5198, 0.8517], ["N", "2i", 0.207, 0.3751, 0.2265], ["Cl", "2i", 0.1555, 0.81, 0.1477], ["Cl", "2i", 0.3967, 0.4051, 0.6787]], "relaxed_in": "r²SCAN+rVV10", "starting_structure": "a measured one from the Crystallography Open Database"}, "ground_state": {"method": "r²SCAN+rVV10", "program": "our DFT code", "energy_above_hull_meV_per_atom": 354, "magnetic_order": "none"}, "notes_on_the_results": {"notes": ["What a shell has below the lowest energy that is counted, as in the 2s bands of N, O and F, is left out, so its count can be short. That limit may run through a band here, so the marks and centres of H 1s and N 2p may depend on it.", "The remaining notes are on the crystal's structure and ground state.", "Its volume ends 8% smaller than in the measured structure from which it began. The calculation leaves out thermal and zero-point expansion."]}, "run_times": {"this_property": ["Our DFT code, r²SCAN+rVV10 single point with density of states (68 atoms, 45 k-points, 250-point k-mesh for the density of states): 5.1 min on 16 vCPUs (Intel Xeon)."]}}